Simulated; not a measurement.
{"formula": "K2NaInSb2", "space_group": "Cmce", "property": "band gap under pressure", "method": {"name": "r²SCAN+rVV10, from cells of slightly less and more volume with the shape and atoms relaxed, at 0 K", "program": "dft", "known_error": "In our tests of r²SCAN on nine mostly stiff crystals without moments, the gap's dE/d ln V was on average 1.0 eV from the measured one and its dE/dP 7 meV per GPa, though a soft crystal's error per GPa can be many times that."}, "notes": ["The slopes leave out spin–orbit coupling, which can change them.", "The remaining notes are on the crystal's structure and ground state.", "Without spin–orbit coupling, a narrow gap in r²SCAN+rVV10 of a compound of Sb, Te, Hg or Tl can be too wide as well as too narrow.", "With spin–orbit coupling a gap in r²SCAN+rVV10 is usually too narrow, so it needn't be nearer the real one than the gap without."], "caution": "Some of these results are doubtful; see the notes after them.", "values": {"gap_slope_with_pressure_meV_per_GPa": null, "gap_slope_with_log_volume_eV": null, "least_direct_gap_slope_with_log_volume_eV": null, "hydrostatic_bulk_modulus_GPa": 22.8}, "structure": {"cell": {"a": 13.997, "b": 16.33, "c": 6.987}, "sites": [["K", "8e", 0.25, 0.1728, 0.25], ["K", "8f", 0, 0.173, 0.7201], ["Na", "8d", 0.3815, 0, 0], ["In", "8d", 0.1326, 0, 0], ["Sb", "8e", 0.25, 0.3941, 0.25], ["Sb", "8f", 0, 0.1058, 0.2059]], "relaxed_in": "r²SCAN+rVV10", "starting_structure": "a calculated one from the Materials Project"}, "ground_state": {"method": "r²SCAN+rVV10", "program": "dft", "energy_above_hull_meV_per_atom": 0, "band_gap_eV": 1.08, "band_gap_with_spin_orbit_eV": 0.93, "magnetic_order": "none"}, "notes_on_the_results": {"notes": ["With 2% less and more volume (steps of 0.02 in ln V), and the shape and atoms relaxed, the pressure changes by +0.48 and −0.43 GPa, which is a bulk modulus of 22.8 GPa. Each 1% of volume changes a by 0.31%, b by 0.38% and c by 0.32%.", "The r²SCAN+rVV10 gap changes by +46 meV when squeezed and by −58 meV when stretched. Those make no single slope. The squeezed side alone gives a dE/d ln V of −2.31 eV and the stretched side −2.90, and neither counts as a result.", "The least direct gap changes by +46 meV when squeezed and by −58 meV when stretched. Those make no single slope. The squeezed side alone gives a dE/d ln V of −2.31 eV and the stretched side −2.90, and neither counts as a result.", "The remaining notes are on the crystal's structure and ground state.", "The ground state's band edges weren't searched for again with spin–orbit coupling, so its gap with that may be too wide."]}, "run_times": {"this_property": ["r²SCAN+rVV10 relaxation in a fixed cell, 6 runs (24 atoms, 54 k-points): from 15 s to 53 s (both of those: 3 steps) on 16 vCPUs, summing to 3.6 min.", "r²SCAN+rVV10 single point with band energies, 3 runs (24 atoms, 16 k-points): from 18 s to 25 s (both of those: bands at 21 k-points) on 16 vCPUs (Intel Xeon), summing to 63 s.", "Together these used 75 vCPU-minutes."]}}